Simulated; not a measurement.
{"formula": "Mn2CrSbO6", "space_group": "P2_1/c", "property": "a calculation that gave no result", "of": {"calculation": "magnetocrystalline anisotropy", "settings": {"functional": "r2SCAN", "self-consistent": false}}, "method": {"name": "magnetocrystalline anisotropy, for the crystal as relaxed in r²SCAN+U (U = 1.7 eV on Mn and 1 eV on Cr)", "program": "dft"}, "notes": ["The remaining notes are on the crystal's structure and ground state.", "In our tests on oxides, the gap in r²SCAN with a U missed measured ones by 0.5 eV on average, and was about as often too wide as too narrow.", "r²SCAN+U can choose the wrong magnetic order, or give one to a crystal that really has none."], "structure": {"cell": {"a": 5.225, "b": 5.375, "c": 9.17, "beta": 124.25}, "sites": [["Mn", "4e", 0.2335, 0.0517, 0.7471], ["Cr", "2a", 0, 0, 0], ["Sb", "2d", 0.5, 0, 0.5], ["O", "4e", 0.1291, 0.1915, 0.4395], ["O", "4e", 0.2472, 0.6939, 0.4345], ["O", "4e", 0.3714, 0.0543, 0.2512]], "relaxed_in": "r²SCAN+U (U = 1.7 eV on Mn and 1 eV on Cr)", "starting_structure": "a measured one from the Crystallography Open Database"}, "ground_state": {"method": "r²SCAN+U", "program": "dft", "energy_above_hull_meV_per_atom": 31, "magnetic_order": "antiferromagnetic"}, "notes_on_the_results": {"notes": ["The anisotropy is not settled, since the spins' response to spin–orbit coupling comes out unstable. An unstable response may be the method's fault, or the calculated collinear order may be no minimum."]}, "run_times": {"this_calculation": ["r²SCAN single point with force-theorem magnetic anisotropy, stopped by an error, 3 runs (40 atoms, 30 k-points, spin-polarised): 39 to 71 s each on 16 vCPUs, summing to 3.0 min."]}}